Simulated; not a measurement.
{"formula": "SrCuZn2F8", "space_group": "Cmmm", "property": "magnetic ordering temperature, exchange couplings and magnons", "method": {"name": "r²SCAN+U (U = 3 eV on Cu) fit to collinear orders' energies, with a classical Monte Carlo", "program": "The DFT code and UppASD 6.0.2", "known_error": "Our tests had too few crystals with such spins to give its error."}, "notes": ["These values belong to the calculated collinear order, which may well not be the real one, and another order would have others.", "The couplings are from the energies of collinear orders, with the relaxed crystal held. 10 runs were made, in cells of up to 24 atoms. The k-meshes have 30 to 36 points.", "The Curie–Weiss temperature is much rougher than an ordering temperature, and can have the wrong sign where couplings compete.", "With the same couplings, quantum spins S would have mean-field and Curie–Weiss temperatures (S + 1)/S times as large as these classical ones.", "With a U the couplings and magnons may still be too strong. Classical spins order too low, which can hide that in the temperature.", "The remaining notes are on the crystal's structure and ground state.", "In our tests on five chlorides and bromides, the gap in r²SCAN with a U was up to 1.5 eV too narrow. We have tested no fluoride, whose gap may be several eV too narrow.", "r²SCAN+U can choose the wrong magnetic order, or give one to a crystal that really has none."], "caution": "Some of these results are doubtful; see the notes after them.", "structure": {"cell": {"a": 6.786, "b": 7.208, "c": 6.541}, "sites": [["Sr", "2a", 0, 0, 0], ["Cu", "2d", 0, 0, 0.5], ["Zn", "4l", 0, 0.5, 0.2673], ["F", "4i", 0, 0.332, 0], ["F", "4j", 0, 0.3125, 0.5], ["F", "8o", 0.2033, 0, 0.2907]], "relaxed_in": "r²SCAN+U (U = 3 eV on Cu)", "starting_structure": "a calculated one from the Alexandria database"}, "values": {"curie_temperature_K": null}, "ground_state": {"method": "r²SCAN+U", "program": "dft", "energy_above_hull_meV_per_atom": 87, "magnetic_order": "ferromagnetic", "kind_of_order_is_decided_in_this_method": false}, "notes_on_the_results": {"notes": ["The fit is too poor for any of the figures below to be given as a value. Such a misfit comes from couplings of more than two spins, from orbitals that are filled differently in different orders, or from longer couplings than could be fitted.", "They are fitted to E = −Σ J e·e over pairs of unit vectors, so a positive J favours parallel spins. There are 4 couplings, out to 8.2 Å, which take in those of longer bonds. Of the couplings, 3 are too small to tell from none, and taken as none. The fit has no separate term for one bond within that reach, at 7.21 Å, so its coupling is either missing or taken in by others. The fit misses the energies by 0.01 meV per spin, where those energies span 0.05 meV per spin. The spins are Cu 1.0 μB, by the orders' net moments.", "The chief couplings in meV, each with the first atom's number of such neighbours: Cu–Cu −0.02 (2 at 6.79 Å).", "All of one atom's couplings add up to: Cu −0.03 meV.", "Cooled in UppASD, the model ends in a spiral or canted state, 0.03 meV per spin below this order. In that state the Cu–Cu pairs at 6.79 Å that are parallel in this order have a mean cosine of −1.00.", "In a classical Monte Carlo (UppASD) it is disordered even at a twenty-fifth of the 0.12 K of mean field, so no ordering temperature or magnons are given. Its couplings of over a twentieth of the strongest join the spins only into chains. The Curie–Weiss temperature is −0.12 K for these classical spins.", "The remaining notes are on the crystal's structure and ground state.", "The magnetic order is undecided, since the lowest states are too close to rank with confidence.", "The gap depends on the order: in r²SCAN+U and on the same k-points, another state, with opposed spins and no net moment, has a gap that is 0.12 eV wider."]}, "run_times": {"this_property": ["r²SCAN+U single point, 2 runs (24 atoms, 36 k-points, spin-polarised): 13 to 15 s each on 16 vCPUs (AMD EPYC).", "r²SCAN+U single point, 8 runs (24 atoms, spin-polarised): from 26 s (36 k-points) to 33 s (32 k-points) on 4 vCPUs (AMD EPYC), summing to 4.0 min.", "UppASD, classical Heisenberg Monte Carlo temperature scan with the model's ground state (1 spin and 1 coupling per cell, supercells of some thousands of spins): 14 s on 16 vCPUs (AMD EPYC).", "Together these used 27 vCPU-minutes."]}}